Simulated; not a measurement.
{"formula": "MnRhIrPt", "space_group": "Pmmm", "property": "altermagnetism and spin splitting", "method": {"name": "r²SCAN", "program": "dft", "known_error": "Its classing of a given order agreed with a second analysis for all 137 antiferromagnets in our tests, so it is as sure as the calculated order and structure."}, "notes": ["The values leave out spin–orbit coupling.", "The remaining notes are on the crystal's structure and ground state.", "r²SCAN can give a metal moments that are too large, or that the real one lacks, and can choose the wrong order."], "structure": {"cell": {"a": 3.826, "b": 3.826, "c": 3.873}, "sites": [["Mn", "1a", 0, 0, 0], ["Rh", "1d", 0.5, 0, 0.5], ["Ir", "1f", 0.5, 0.5, 0], ["Pt", "1g", 0, 0.5, 0.5]], "relaxed_in": "r²SCAN", "starting_structure": "a calculated one from the Alexandria database"}, "values": {"is_altermagnet": false, "largest_spin_moment_within_a_sphere_μB": 3.77}, "ground_state": {"method": "r²SCAN", "program": "dft", "energy_above_hull_meV_per_atom": 78, "magnetic_order": "antiferromagnetic"}, "notes_on_the_results": {"notes": ["In the calculated order, spins are parallel out to 3.83 Å, and opposed in all of the Mn–Mn pairs at 3.87 Å and in none at 5.41 Å. The real crystal's pattern can be another.", "It isn't an altermagnet, since a translation takes one spin's atoms to the other's, which makes the two spins' bands the same at every k-point. None of the orders that were searched is one."]}}